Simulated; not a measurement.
{"formula": "Cs2Th2S5", "space_group": "Cmce", "property": "relaxed structure and formation energy", "method": {"name": "r²SCAN+rVV10", "program": "our DFT code", "known_error": "On compounds with a large volume per atom in our tests, it missed measured formation enthalpies by 0.06 eV per atom and volumes by 1.7% on average. Its competing phases and elements may have used any of our builds. Put on one zero, their energies agreed within 0.13 meV per atom in nine of ten, but about one magnetic run in fifty ended in another state."}, "notes": ["A learned potential took the relaxation's first steps, and DFT finished it. No distortion of lower symmetry was looked for, except any that an order of spins or orbitals brings, so the crystal may be unstable against one.", "The values with spin–orbit coupling rest on a further run, with no atom moved. All the others leave it out. In our tests on ThN and ThTe, the coupling raised the formation energy by 0.01 eV per atom in our DFT code, but by 0.06 and 0.03 in VASP.", "The hull is built from a list of measured and predicted phases of these elements, in the same method. Most of those were relaxed by a learned potential and then loosely by DFT, which in a few left the potential's cell as it was.", "In our tests the cohesive energies of Th to Cm missed by up to 1 eV per atom.", "A label such as S1 counts that element's sites, in the structure's order.", "The formation energy is relative to bcc Cs, fcc Th and orthorhombic S₈.", "Our list of phases has no other structure of this formula, so none was compared.", "Thorium has no stable isotope, so this crystal is radioactive.", "The gap in r²SCAN+rVV10 is typically 20 to 30% too narrow, by our tests.", "With spin–orbit coupling a gap in r²SCAN+rVV10 is usually too narrow, so it needn't be nearer the real one than the gap without."], "structure": {"cell": {"a": 16.712, "b": 7.899, "c": 7.905}, "sites": [["Cs", "8d", 0.2089, 0, 0], ["Th", "8f", 0, 0.1652, 0.3347], ["S", "4a", 0, 0, 0], ["S", "16g", 0.1044, 0.1436, 0.6434]], "relaxed_in": "r²SCAN+rVV10", "before_relaxation": {"source": "a calculated one from the Alexandria database", "space_group": "Cmce", "cell": {"a": 17.006, "b": 7.943, "c": 7.949}, "sites": [["Cs", "8d", 0.2063, 0, 0], ["Th", "8f", 0, 0.1659, 0.3341], ["S", "4a", 0, 0, 0], ["S", "16g", 0.1025, 0.1427, 0.6425]]}}, "values": {"formation_energy_eV_per_atom": -2.089, "energy_above_hull_meV_per_atom": 0, "cohesive_energy_eV_per_atom": 5.38, "band_gap_eV": 1.5, "gap_is_direct": false, "least_direct_gap_eV": 1.52, "density_g_per_cm3": 5.67, "volume_Å3_per_atom": 28.99, "magnetic_order": "none", "formation_energy_with_spin_orbit_eV_per_atom": -2.088, "band_gap_with_spin_orbit_eV": 1.38, "least_direct_gap_with_spin_orbit_eV": 1.4, "dimensions_of_bonding": 3, "is_polar": false, "nearest_neighbours_Å": {"Th–S": 2.76, "Cs–S": 3.49}, "neighbours": {"Cs": "7 S (1 at 3.49, 4 at 3.50 and 2 at 3.51 Å)", "Th": "8 S at 2.76 to 3.01 Å and 1 Th at 3.69 Å", "S1": "4 Th at 2.95 Å and 2 Cs at 3.49 Å", "S2": "3 Th (1 at 2.76, 1 at 3.00 and 1 at 3.01 Å) and 3 Cs (2 at 3.50 and 1 at 3.51 Å)"}, "lowest_mixture_of_other_formulas": [{"formula": "Cs2ThS3", "space_group": "C2/m", "share_of_atoms": 0.667, "formation_energy_eV_per_atom": -1.94, "structure_is_by_analogy": true}, {"formula": "ThS2", "space_group": "Pnma", "share_of_atoms": 0.333, "formation_energy_eV_per_atom": -2.329, "structure_is_from": "the Materials Project"}], "energy_above_that_mixture_meV_per_atom": -19}, "notes_on_the_results": {"notes": ["Through its 8 S, Th shares faces with 5 Th, and corners with 2 Th. That count leaves out Cs.", "The relaxed crystal is itself among the listed phases, one from Alexandria.", "No moments survive from a start with parallel spins.", "The band gap is indirect, from Γ to the zone-boundary point k = (1, 0, 0). The least direct gap lies at the zone-boundary point k = (1, 0, 0). Here k is in the reciprocal axes of the conventional cell."]}, "run_times": {"relaxation_and_ground_state": ["The learned potential PET-MAD, first guess at the structure, which DFT may not use (18 atoms): 11 s on 4 vCPUs (Intel Xeon).", "Our DFT code, r²SCAN+rVV10 single point, 3 runs (18 atoms): from 8 s (3×3×3 k-mesh) to 20 s (90 k-points) on 4 vCPUs, summing to 44 s.", "Our DFT code, r²SCAN+rVV10 relaxation (18 atoms, 3×3×3 k-mesh, 4 steps): 12 s on 4 vCPUs (AMD EPYC 9R45).", "Our DFT code, r²SCAN+rVV10 single point with band energies, 2 runs (18 atoms, 3×3×3 k-mesh): 11 s (bands at 8 k-points) and 23 s (bands at 48 k-points) on 4 vCPUs (AMD EPYC).", "Our DFT code, r²SCAN+rVV10+SOC single point with band energies (18 atoms, 3×3×3 k-mesh, bands at 12 k-points): 62 s on 4 vCPUs (Intel Xeon 6975P-C).", "Our DFT code, r²SCAN+rVV10+SOC single point with band energies (18 atoms, 3×3×3 k-mesh, with a search for the band edges over many further k-points): 15 s on 16 vCPUs (AMD EPYC).", "Together these used 15 vCPU-minutes."]}}